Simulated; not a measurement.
{"formula": "Ru2I5Cl", "space_group": "Amm2", "property": "optical response and colour of a metal", "method": {"name": "r²SCAN+rVV10", "program": "dft", "known_error": "In our tests on 21 metals, its reflectance near 633 nm missed the measured one by 4 percentage points in the median, but by 19 to 28 in copper, TiN and AuAl₂, and in an earlier test by 38 in VN."}, "notes": ["The spectrum is that of independent particles, without local fields or spin–orbit coupling. The free electrons' damping isn't calculated, but taken as 0.1 eV. The transitions between bands are smeared by 0.1 eV, and their lifetimes, which would smooth peaks and dips, are left out.", "A reflectance is a flat surface's at normal incidence, and the colour is that of its mirror reflection in daylight. They and ε are means over polarisations. The film is free-standing and has that mean ε, and the sunlight is AM1.5G. The sphere is far smaller than the wavelength, and a value for a range is a mean over photon energy.", "Local fields would change ε most for light polarised perpendicular to its chains.", "The remaining notes are on the crystal's structure and ground state.", "The ground state's two gaps alone don't show whether spin–orbit coupling has inverted the bands."], "caution": "Some of these results are doubtful; see the notes after them.", "values": {"unscreened_plasma_energy_of_free_electrons_eV": null, "polarisation_of_plasmon_and_onset": "none, as they are those of the mean ε", "lowest_plasmon_eV": null, "interband_onset_eV": null, "reflectance_percent": {"450 nm": 28, "550 nm": 33, "633 nm": 30, "650 nm": 30}, "permittivity_at_633_nm": {"ε1": 8.2, "ε2": 5.8}, "interband_ε2": {"0.5 eV": 2.5, "0.75 eV": 2.6, "1 eV": 1.4, "1.25 eV": 2.1, "1.5 eV": 4.2, "2 eV": 5.9, "3 eV": 6.7, "5 eV": 3.4}, "colour_CIELAB": {"L*": 64, "a*": -5, "b*": 5, "C*": 7}, "sunlight_absorbed_by_an_opaque_piece_percent": 70, "daylight_through_a_10_nm_film_percent": 47, "width_of_hyperbolic_range_eV": 0.0, "absorption_of_a_small_sphere_in_water_um2_per_um3": {"400 to 700 nm": 13, "700 to 1350 nm": 2.0}, "mean_interband_ε2_from_800_to_2500_nm": 2.5}, "structure": {"cell": {"a": 6.106, "b": 12.088, "c": 6.826}, "sites": [["Ru", "4c", 0.2786, 0, 0], ["I", "2a", 0, 0, 0.3053], ["I", "4d", 0, 0.1509, 0.8372], ["I", "4e", 0.5, 0.1611, 0.1715], ["Cl", "2b", 0.5, 0, 0.7145]], "relaxed_in": "r²SCAN+rVV10", "starting_structure": "a calculated one from the Open Quantum Materials Database"}, "ground_state": {"method": "r²SCAN+rVV10", "program": "dft", "energy_above_hull_meV_per_atom": 12, "magnetic_order": "none"}, "notes_on_the_results": {"notes": ["In this method it is a semimetal, whose few free carriers depend on how the Fermi level is smeared. Their plasma energy comes out about 0.2 eV, which is too rough to count as a value, and the plasmon gets none either.", "Up to 8 eV, the mean ε₂ of the transitions between bands has local peaks of 3.0 at 0.6 eV, 9.1 at 1.7 eV, 8.6 at 2.4 eV and 6.4 at 3.8 eV. It is already over 1 at 0.3 eV, the lowest energy that is looked at, so no onset is given.", "At 633 nm, depending on the polarisation, it reflects 34% along a, 30% along b and 26% along c, a contrast of 8 points.", "Between 0.5 and 5 eV, a small sphere of it in water absorbs with its most prominent peak at 4.83 eV, where its cross-section for each volume is 49 μm² per μm³ and ε is −1.0 + 4.2i for the polarisation that absorbs most. The sphere's plasmon needs ε₁ near −3.5 and a small ε₂.", "From 4.52 eV to 5.21 eV, ε₁ is negative for one polarisation and positive for another. But to count as hyperbolic it has to be larger in size than ε₂ in both, and no such range is 0.05 eV wide. Within that stretch it comes nearest at 4.76 eV, where ε is −1.4 + 4.8i along a, 3.3 + 3.2i along b and 4.0 + 3.7i along c.", "The remaining notes are on the crystal's structure and ground state.", "The ground state's bands, in r²SCAN+rVV10, touch or overlap only slightly, and that functional can close a real gap."]}, "run_times": {"this_property": ["r²SCAN+rVV10 single point with independent-particle optics (8 atoms, 256 k-points, 141 bands, k·p interpolation between the k-points): 4.4 min on 4 vCPUs (Intel Xeon)."]}}